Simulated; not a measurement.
{"material": "amorphous Be₀.₉Ti₀.₁O₁.₁ on Si", "family": "amorphous insulators on silicon, germanium and other cubic channels", "design": {"channel": "Si", "host": "Be", "guest": "Ti", "share": 0.1, "nitrogen": 0}, "what": "one periodic stack of amorphous Be₀.₉Ti₀.₁O₁.₁ and Si(001), with two interfaces", "formula": "Be68Ti7O98Si88", "method": "A stack is periodic, with two abrupt interfaces on Si(001), and has no native oxide, interlayer, hydrogen or fixed charge. The insulator has just enough extra anions to take the electrons of the faces' cut bonds. The insulator was melted and quenched between the faces by the learned potential PET-MAD, with every mass set to 25 u, under restraints that keep the channel whole, its back bonds free of anions, the anions apart and the film unpolarised. Then r²SCAN relaxed it for up to about eight steps at one k-point, with the channel's inner planes held, and lined up the two sides by the potentials at their atoms. The insulator's edges are medians over 6 cells of the glass alone, which PET-MAD quenched and r²SCAN relaxed. They are from PBE0 with 1/ε∞ of exact exchange, in one snapshot of PET-MAD's zero-point and 300 K vibrations. The channel's edges are HSE06's at r²SCAN's lattice, with the valence edge raised as spin–orbit coupling raises r²SCAN's. The code is our DFT code, but for the channel's lattice and spin–orbit shift and the glass's ε∞, which are VASP's.", "check_against_measurements": {"summary": "This method failed its check, against internal photoemission from one group on 12 channels and photoemission from seven groups on silicon. Between channels, a change in the insulator's conduction edge over the channel's valence edge was 0.68 eV off (root mean square), where 0.5 was allowed and predicting no change gives 0.70. A change of insulator was 0.69 eV off for electrons, against 0.64, and 0.87 for holes, against 0.92. Without silica, both were about twice as far off as predicting no change. Against internal photoemission, the conduction edges of insulators other than silica lay 0.5 eV too low on silicon, on average, and 0.5 eV too high on germanium. Barriers for holes were 0.7 eV too high on average, and Al₂O₃'s and HfO₂'s on silicon 0.9 to 2.3 eV too high. Nine of the alloy channels weren't compared, SiGe among them. The channel's gap, which the barrier for electrons subtracts, is unchecked, as are the density, the permittivity and the bonds.", "properties": {}}, "caveats": ["The potential feels no long-range field, and it sets where the ions near the interface end up, and so the interface's dipole. Melting eight pairs again in r²SCAN moved their mean barriers by up to 0.7 eV, and the standard errors leave that out.", "A stack has a gap if r²SCAN gives it over 0.3 eV at its one k-point. The others are averaged in, and the mean is unsound if they are the majority.", "By our own rule, a cell is partly crystallised if its cations' strongest Bragg peak is over half a perfect crystal's. Glassy ones have 0.15 to 0.4 of it, and some lie between.", "The hybrid's gaps of these glasses can miss those of real films by about 2 eV either way. Silica's is 9.9 eV against a measured 8.9 (Afanas'ev and Stesmans, 2000)."], "this_stack": {"electron_barrier_ev": 0.706, "hole_barrier_ev": 4.853, "r2scan_gap_at_one_k_point_ev": 0.074}, "mean_of_all_stacks": {"electron_barrier_ev": 1.553, "hole_barrier_ev": 4.008, "percent_with_a_gap": 60.0}, "partly_crystallised": false, "strongest_bragg_peak_of_the_cations": 0.202, "mean_atom_of_the_channel_faces": {"bonds_to_insulator_anions": 2.062, "bonds_to_insulator_cations": 0.0, "bonds_along_the_face": 0.0, "share_with_under_four_bonds": 0.0}, "largest_force_left_ev_angstrom": 0.128, "quench_ps": 15.3, "structure_from_learned_potential": {"lattice_angstrom": [[10.88, 0.0, 0.0], [0.0, 10.88, 0.0], [0.0, 0.0, 30.33]], "sites_fractional": [["Si", 0.0295, 0.0221, 0.4489], ["Si", 0.2348, 0.2301, 0.4527], ["Si", 0.0183, 0.5344, 0.4447], ["Si", 0.2355, 0.727, 0.4482], ["Si", 0.515, 0.0188, 0.4525], ["Si", 0.7295, 0.22, 0.4517], ["Si", 0.5197, 0.5173, 0.4522], ["Si", 0.7264, 0.7294, 0.45], ["Si", 0.1245, 0.3737, 0.407], ["Si", 0.3755, 0.126, 0.4057], ["Si", 0.1334, 0.8776, 0.4044], ["Si", 0.3774, 0.6192, 0.4044], ["Si", 0.6248, 0.3696, 0.4079], ["Si", 0.8777, 0.1231, 0.4054], ["Si", 0.6212, 0.8764, 0.4063], ["Si", 0.8741, 0.6363, 0.4019], ["Si", 0.9986, 0.2522, 0.3601], ["Si", 0.2551, 0.0014, 0.359], ["Si", 0.0029, 0.7581, 0.3585], ["Si", 0.2501, 0.4957, 0.3599], ["Si", 0.4989, 0.2517, 0.3602], ["Si", 0.7511, 0.9975, 0.3604], ["Si", 0.499, 0.7504, 0.3599], ["Si", 0.7492, 0.4984, 0.3607], ["Si", 0.125, 0.125, 0.3139], ["Si", 0.375, 0.375, 0.3139], ["Si", 0.125, 0.625, 0.3139], ["Si", 0.375, 0.875, 0.3139], ["Si", 0.625, 0.125, 0.3139], ["Si", 0.875, 0.375, 0.3139], ["Si", 0.625, 0.625, 0.3139], ["Si", 0.875, 0.875, 0.3139], ["Si", 0.0, 0.0, 0.269], ["Si", 0.25, 0.25, 0.269], ["Si", 0.0, 0.5, 0.269], ["Si", 0.25, 0.75, 0.269], ["Si", 0.5, 0.0, 0.269], ["Si", 0.75, 0.25, 0.269], ["Si", 0.5, 0.5, 0.269], ["Si", 0.75, 0.75, 0.269], ["Si", 0.125, 0.375, 0.2242], ["Si", 0.375, 0.125, 0.2242], ["Si", 0.125, 0.875, 0.2242], ["Si", 0.375, 0.625, 0.2242], ["Si", 0.625, 0.375, 0.2242], ["Si", 0.875, 0.125, 0.2242], ["Si", 0.625, 0.875, 0.2242], ["Si", 0.875, 0.625, 0.2242], ["Si", 0.0, 0.25, 0.1794], ["Si", 0.25, 0.0, 0.1794], ["Si", 0.0, 0.75, 0.1794], ["Si", 0.25, 0.5, 0.1794], ["Si", 0.5, 0.25, 0.1794], ["Si", 0.75, 0.0, 0.1794], ["Si", 0.5, 0.75, 0.1794], ["Si", 0.75, 0.5, 0.1794], ["Si", 0.125, 0.125, 0.1345], ["Si", 0.375, 0.375, 0.1345], ["Si", 0.125, 0.625, 0.1345], ["Si", 0.375, 0.875, 0.1345], ["Si", 0.625, 0.125, 0.1345], ["Si", 0.875, 0.375, 0.1345], ["Si", 0.625, 0.625, 0.1345], ["Si", 0.875, 0.875, 0.1345], ["Si", 0.0061, 0.9943, 0.0888], ["Si", 0.2559, 0.2446, 0.0873], ["Si", 0.0049, 0.5, 0.0891], ["Si", 0.2496, 0.7498, 0.0918], ["Si", 0.506, 0.9957, 0.0897], ["Si", 0.7544, 0.2447, 0.0902], ["Si", 0.5071, 0.4925, 0.0901], ["Si", 0.7585, 0.7457, 0.0866], ["Si", 0.1312, 0.3768, 0.0441], ["Si", 0.3832, 0.113, 0.0427], ["Si", 0.1241, 0.8613, 0.0453], ["Si", 0.3806, 0.6241, 0.0506], ["Si", 0.6288, 0.364, 0.0446], ["Si", 0.8806, 0.1204, 0.0448], ["Si", 0.6356, 0.8761, 0.0429], ["Si", 0.8932, 0.6258, 0.0397], ["Si", 0.9859, 0.2662, 0.0023], ["Si", 0.2738, 0.9579, 0.0021], ["Si", 0.0168, 0.6795, 0.9733], ["Si", 0.2458, 0.5246, 0.0037], ["Si", 0.5299, 0.2181, 0.9973], ["Si", 0.7432, 0.018, 0.9964], ["Si", 0.4838, 0.7635, 0.0062], ["Si", 0.7787, 0.4685, 0.0039], ["O", 0.607, 0.0788, 0.8588], ["O", 0.4948, 0.6364, 0.8663], ["Be", 0.137, 0.8321, 0.647], ["Be", 0.5948, 0.3522, 0.8219], ["O", 0.3773, 0.1658, 0.8398], ["O", 0.4285, 0.8642, 0.7241], ["Be", 0.3484, 0.4718, 0.5946], ["O", 0.0101, 0.3421, 0.5502], ["Be", 0.855, 0.058, 0.5696], ["O", 0.3992, 0.6154, 0.7104], ["O", 0.0573, 0.7785, 0.6933], ["Be", 0.0008, 0.6476, 0.6781], ["Be", 0.2398, 0.3567, 0.6616], ["O", 0.6269, 0.7602, 0.6937], ["O", 0.6766, 0.8432, 0.8351], ["Be", 0.4118, 0.5207, 0.672], ["Be", 0.4584, 0.603, 0.5358], ["O", 0.1517, 0.5147, 0.7403], ["Ti", 0.3078, 0.5244, 0.7533], ["O", 0.3765, 0.8519, 0.9842], ["O", 0.3342, 0.2518, 0.6611], ["O", 0.8776, 0.8804, 0.8807], ["Be", 0.0109, 0.4868, 0.8945], ["O", 0.0463, 0.0918, 0.7188], ["Be", 0.7871, 0.7727, 0.8596], ["Be", 0.7176, 0.503, 0.7824], ["Be", 0.7708, 0.9549, 0.6883], ["Be", 0.9933, 0.2453, 0.5848], ["Be", 0.1558, 0.8534, 0.7226], ["Be", 0.9118, 0.5392, 0.8343], ["O", 0.5553, 0.7052, 0.5404], ["Be", 0.4413, 0.3046, 0.6951], ["Be", 0.3732, 0.8639, 0.5178], ["O", 0.2869, 0.4857, 0.6437], ["O", 0.0396, 0.0206, 0.9006], ["O", 0.8304, 0.4366, 0.8036], ["Be", 0.0773, 0.3595, 0.8206], ["Be", 0.7952, 0.3058, 0.7002], ["Be", 0.8759, 0.3528, 0.7629], ["O", 0.22, 0.9315, 0.6834], ["Be", 0.5611, 0.897, 0.681], ["Be", 0.1269, 0.0884, 0.9354], ["Be", 0.3647, 0.5385, 0.8605], ["O", 0.9666, 0.5858, 0.9354], ["O", 0.3646, 0.5628, 0.8082], ["O", 0.3553, 0.4, 0.8851], ["Be", 0.7983, 0.2379, 0.6224], ["O", 0.3057, 0.8335, 0.8774], ["O", 0.9082, 0.0809, 0.7913], ["O", 0.8534, 0.4773, 0.8833], ["O", 0.0498, 0.8971, 0.6132], ["O", 0.5103, 0.886, 0.8928], ["O", 0.4476, 0.9064, 0.8086], ["O", 0.158, 0.1131, 0.6286], ["Be", 0.9113, 0.8808, 0.609], ["Be", 0.9766, 0.7647, 0.8246], ["O", 0.4628, 0.4857, 0.5034], ["Be", 0.0741, 0.0317, 0.6004], ["O", 0.0896, 0.7901, 0.8567], ["Be", 0.5689, 0.8245, 0.8039], ["Ti", 0.6752, 0.7974, 0.5578], ["Be", 0.8041, 0.5382, 0.6956], ["O", 0.5312, 0.2046, 0.7116], ["O", 0.9842, 0.1065, 0.5732], ["O", 0.5938, 0.9384, 0.5794], ["O", 0.7745, 0.4731, 0.5663], ["O", 0.6789, 0.3079, 0.8588], ["O", 0.8625, 0.6724, 0.6853], ["O", 0.4536, 0.8941, 0.6466], ["O", 0.6308, 0.6171, 0.4617], ["Be", 0.4043, 0.913, 0.857], ["Be", 0.8292, 0.5731, 0.9206], ["O", 0.2711, 0.6165, 0.8922], ["O", 0.9649, 0.9496, 0.4886], ["Be", 0.9092, 0.8148, 0.6974], ["Be", 0.6396, 0.4004, 0.6568], ["Be", 0.1161, 0.2839, 0.9223], ["Be", 0.5127, 0.5998, 0.8112], ["Be", 0.4849, 0.7316, 0.7233], ["Ti", 0.8732, 0.3992, 0.5268], ["O", 0.7324, 0.7006, 0.6049], ["Ti", 0.3437, 0.2423, 0.7831], ["O", 0.8052, 0.9638, 0.9507], ["Be", 0.7499, 0.5548, 0.6049], ["O", 0.8431, 0.9112, 0.5638], ["O", 0.728, 0.5058, 0.6521], ["O", 0.1963, 0.194, 0.8953], ["O", 0.9288, 0.2919, 0.6282], ["O", 0.1185, 0.3238, 0.6843], ["Be", 0.9019, 0.9488, 0.7704], ["O", 0.7691, 0.7888, 0.4996], ["O", 0.4807, 0.2787, 0.9525], ["Be", 0.4176, 0.2452, 0.6147], ["O", 0.1263, 0.6287, 0.4611], ["Be", 0.3872, 0.3632, 0.5236], ["O", 0.8774, 0.3633, 0.9868], ["Be", 0.177, 0.5855, 0.6395], ["O", 0.9941, 0.8093, 0.9466], ["O", 0.8337, 0.8711, 0.6519], ["O", 0.2233, 0.019, 0.9589], ["O", 0.8985, 0.4114, 0.7056], ["O", 0.7244, 0.5327, 0.9583], ["O", 0.3892, 0.3468, 0.5767], ["O", 0.2538, 0.1461, 0.7484], ["Be", 0.4607, 0.9026, 0.5969], ["Be", 0.6189, 0.2322, 0.7496], ["Ti", 0.1802, 0.1281, 0.6845], ["O", 0.3089, 0.289, 0.4933], ["O", 0.7591, 0.7151, 0.9152], ["O", 0.454, 0.9608, 0.4957], ["Ti", 0.4313, 0.7401, 0.9059], ["O", 0.1184, 0.4186, 0.9182], ["O", 0.8313, 0.1297, 0.8791], ["Be", 0.2924, 0.2671, 0.8646], ["Be", 0.3566, 0.8967, 0.6811], ["Be", 0.6217, 0.077, 0.5945], ["Be", 0.7027, 0.1734, 0.8717], ["Be", 0.6654, 0.686, 0.7365], ["O", 0.532, 0.6966, 0.9586], ["O", 0.753, 0.133, 0.5912], ["Be", 0.5125, 0.1473, 0.8328], ["O", 0.2271, 0.3211, 0.8151], ["O", 0.5579, 0.7087, 0.7726], ["O", 0.2146, 0.7178, 0.6282], ["Be", 0.9055, 0.1442, 0.837], ["Be", 0.3062, 0.7269, 0.5882], ["O", 0.7892, 0.276, 0.4962], ["O", 0.3619, 0.5972, 0.5733], ["Be", 0.0739, 0.3967, 0.7281], ["O", 0.0512, 0.2063, 0.9582], ["O", 0.838, 0.9067, 0.729], ["O", 0.8697, 0.6774, 0.8323], ["O", 0.2223, 0.8526, 0.7682], ["Be", 0.242, 0.4852, 0.9149], ["O", 0.9318, 0.5067, 0.4867], ["O", 0.3216, 0.4699, 0.9608], ["Be", 0.3598, 0.8843, 0.7688], ["O", 0.5245, 0.154, 0.6202], ["O", 0.7082, 0.2696, 0.6614], ["O", 0.638, 0.1196, 0.9824], ["O", 0.7261, 0.5635, 0.7385], ["Be", 0.126, 0.8954, 0.8054], ["O", 0.301, 0.7673, 0.4929], ["Be", 0.8844, 0.0179, 0.9035], ["O", 0.5972, 0.4854, 0.8077], ["Be", 0.1079, 0.1118, 0.8631], ["Be", 0.594, 0.1474, 0.6691], ["O", 0.3709, 0.3721, 0.7391], ["O", 0.5396, 0.2438, 0.7938], ["O", 0.1303, 0.1253, 0.4668], ["O", 0.1584, 0.6352, 0.9827], ["O", 0.144, 0.0363, 0.8193], ["Be", 0.0231, 0.8716, 0.8952], ["O", 0.3578, 0.8492, 0.5692], ["O", 0.5044, 0.4178, 0.6671], ["O", 0.0449, 0.4882, 0.8416], ["Be", 0.7515, 0.7409, 0.6554], ["Be", 0.8481, 0.831, 0.9299], ["Be", 0.6621, 0.6531, 0.9446], ["O", 0.7565, 0.2723, 0.747], ["O", 0.6252, 0.1173, 0.4669], ["Be", 0.9917, 0.3912, 0.6595], ["Be", 0.7858, 0.3948, 0.8528], ["O", 0.0487, 0.538, 0.652], ["O", 0.0226, 0.2235, 0.8399], ["O", 0.0227, 0.3208, 0.7686], ["Be", 0.8749, 0.8801, 0.5139], ["O", 0.6477, 0.0131, 0.6804], ["Be", 0.6188, 0.9405, 0.8655], ["Be", 0.2083, 0.7339, 0.8727], ["O", 0.9956, 0.8573, 0.7877], ["Ti", 0.07, 0.143, 0.7778], ["Be", 0.4023, 0.3758, 0.9345]]}, "structure_after_r2scan": {"lattice_angstrom": [[10.88, 0.0, 0.0], [0.0, 10.88, 0.0], [0.0, 0.0, 30.33]], "sites_fractional": [["Si", 0.0256, 0.0213, 0.4493], ["Si", 0.23, 0.2301, 0.4517], ["Si", 0.0172, 0.5368, 0.4444], ["Si", 0.2416, 0.7186, 0.4475], ["Si", 0.5128, 0.0202, 0.4503], ["Si", 0.7262, 0.2213, 0.4516], ["Si", 0.5126, 0.5208, 0.4506], ["Si", 0.7192, 0.7312, 0.449], ["Si", 0.1201, 0.3739, 0.4071], ["Si", 0.3729, 0.1285, 0.4051], ["Si", 0.1354, 0.8766, 0.4069], ["Si", 0.3767, 0.6178, 0.4009], ["Si", 0.6218, 0.3705, 0.4084], ["Si", 0.8756, 0.1237, 0.4057], ["Si", 0.6187, 0.8778, 0.4048], ["Si", 0.8724, 0.6388, 0.4021], ["Si", 0.9972, 0.2511, 0.3599], ["Si", 0.2538, 0.0001, 0.3594], ["Si", 0.0043, 0.7588, 0.3591], ["Si", 0.2465, 0.493, 0.359], ["Si", 0.4985, 0.252, 0.3598], ["Si", 0.7512, 0.9981, 0.3599], ["Si", 0.499, 0.7507, 0.3585], ["Si", 0.7484, 0.4989, 0.361], ["Si", 0.125, 0.125, 0.3139], ["Si", 0.375, 0.375, 0.3139], ["Si", 0.125, 0.625, 0.3139], ["Si", 0.375, 0.875, 0.3139], ["Si", 0.625, 0.125, 0.3139], ["Si", 0.875, 0.375, 0.3139], ["Si", 0.625, 0.625, 0.3139], ["Si", 0.875, 0.875, 0.3139], ["Si", 0.0, 0.0, 0.269], ["Si", 0.25, 0.25, 0.269], ["Si", 0.0, 0.5, 0.269], ["Si", 0.25, 0.75, 0.269], ["Si", 0.5, 0.0, 0.269], ["Si", 0.75, 0.25, 0.269], ["Si", 0.5, 0.5, 0.269], ["Si", 0.75, 0.75, 0.269], ["Si", 0.125, 0.375, 0.2242], ["Si", 0.375, 0.125, 0.2242], ["Si", 0.125, 0.875, 0.2242], ["Si", 0.375, 0.625, 0.2242], ["Si", 0.625, 0.375, 0.2242], ["Si", 0.875, 0.125, 0.2242], ["Si", 0.625, 0.875, 0.2242], ["Si", 0.875, 0.625, 0.2242], ["Si", 0.0, 0.25, 0.1794], ["Si", 0.25, 0.0, 0.1794], ["Si", 0.0, 0.75, 0.1794], ["Si", 0.25, 0.5, 0.1794], ["Si", 0.5, 0.25, 0.1794], ["Si", 0.75, 0.0, 0.1794], ["Si", 0.5, 0.75, 0.1794], ["Si", 0.75, 0.5, 0.1794], ["Si", 0.125, 0.125, 0.1345], ["Si", 0.375, 0.375, 0.1345], ["Si", 0.125, 0.625, 0.1345], ["Si", 0.375, 0.875, 0.1345], ["Si", 0.625, 0.125, 0.1345], ["Si", 0.875, 0.375, 0.1345], ["Si", 0.625, 0.625, 0.1345], ["Si", 0.875, 0.875, 0.1345], ["Si", 0.004, 0.9955, 0.0885], ["Si", 0.2525, 0.2468, 0.0871], ["Si", 0.0009, 0.5032, 0.089], ["Si", 0.2437, 0.7549, 0.0913], ["Si", 0.5005, 1.0, 0.089], ["Si", 0.7496, 0.2476, 0.09], ["Si", 0.5021, 0.4963, 0.09], ["Si", 0.7538, 0.749, 0.0863], ["Si", 0.1233, 0.3767, 0.0437], ["Si", 0.3742, 0.1142, 0.0409], ["Si", 0.1101, 0.8562, 0.0429], ["Si", 0.3709, 0.6248, 0.05], ["Si", 0.6185, 0.3645, 0.0444], ["Si", 0.8725, 0.1197, 0.0447], ["Si", 0.6259, 0.8769, 0.0416], ["Si", 0.8832, 0.6259, 0.0395], ["Si", 0.9723, 0.2695, 0.0026], ["Si", 0.2584, 0.9606, 0.0018], ["Si", 0.0026, 0.6861, 0.9746], ["Si", 0.2329, 0.5274, 0.003], ["Si", 0.5184, 0.2229, 0.9964], ["Si", 0.7298, 0.0232, 0.9961], ["Si", 0.468, 0.7671, 0.0053], ["Si", 0.7676, 0.4704, 0.0051], ["O", 0.5785, 0.0855, 0.8559], ["O", 0.4668, 0.6453, 0.8645], ["Be", 0.1101, 0.8471, 0.6453], ["Be", 0.5657, 0.362, 0.8222], ["O", 0.3498, 0.1753, 0.8357], ["O", 0.3979, 0.8746, 0.7233], ["Be", 0.3259, 0.4889, 0.5914], ["O", 0.9984, 0.3539, 0.5515], ["Be", 0.8273, 0.0732, 0.5668], ["O", 0.3653, 0.6269, 0.7095], ["O", 0.0281, 0.79, 0.6915], ["Be", 0.9737, 0.6601, 0.675], ["Be", 0.2129, 0.3719, 0.6594], ["O", 0.5988, 0.7704, 0.6918], ["O", 0.6489, 0.8481, 0.8347], ["Be", 0.383, 0.5342, 0.6708], ["Be", 0.4064, 0.6353, 0.5243], ["O", 0.1154, 0.5233, 0.7394], ["Ti", 0.2718, 0.5342, 0.7522], ["O", 0.3611, 0.8542, 0.9818], ["O", 0.3076, 0.2678, 0.6583], ["O", 0.8553, 0.8842, 0.8793], ["Be", 0.9923, 0.4944, 0.8956], ["O", 0.0131, 0.1055, 0.7166], ["Be", 0.7595, 0.7767, 0.8605], ["Be", 0.6917, 0.5136, 0.7819], ["Be", 0.7409, 0.966, 0.6875], ["Be", 0.9744, 0.2545, 0.5847], ["Be", 0.1276, 0.8642, 0.7205], ["Be", 0.8835, 0.5452, 0.8364], ["O", 0.5255, 0.7252, 0.5366], ["Be", 0.4125, 0.319, 0.6931], ["Be", 0.3777, 0.858, 0.5164], ["O", 0.2613, 0.5006, 0.6409], ["O", 0.0155, 0.0274, 0.8995], ["O", 0.799, 0.4424, 0.8056], ["Be", 0.0489, 0.3673, 0.8202], ["Be", 0.7747, 0.3222, 0.6986], ["Be", 0.8427, 0.3487, 0.7698], ["O", 0.1905, 0.9411, 0.6813], ["Be", 0.5327, 0.906, 0.6793], ["Be", 0.0995, 0.0865, 0.9372], ["Be", 0.3385, 0.5456, 0.8592], ["O", 0.9507, 0.5917, 0.9351], ["O", 0.3354, 0.5698, 0.8065], ["O", 0.3371, 0.4052, 0.8828], ["Be", 0.7723, 0.2501, 0.6212], ["O", 0.2789, 0.8393, 0.8789], ["O", 0.8749, 0.0888, 0.7907], ["O", 0.8267, 0.4849, 0.8844], ["O", 0.0204, 0.9106, 0.6118], ["O", 0.4842, 0.8929, 0.892], ["O", 0.4171, 0.9091, 0.8084], ["O", 0.1295, 0.1275, 0.6258], ["Be", 0.8815, 0.8962, 0.6073], ["Be", 0.9455, 0.7745, 0.8253], ["O", 0.4403, 0.4996, 0.4997], ["Be", 0.047, 0.0438, 0.598], ["O", 0.0664, 0.7984, 0.8543], ["Be", 0.5395, 0.8298, 0.8038], ["Ti", 0.6489, 0.8105, 0.5545], ["Be", 0.7787, 0.5509, 0.6933], ["O", 0.5034, 0.2196, 0.7099], ["O", 0.9571, 0.1186, 0.571], ["O", 0.5676, 0.9509, 0.5787], ["O", 0.7629, 0.4873, 0.5647], ["O", 0.6476, 0.3155, 0.8596], ["O", 0.8351, 0.6843, 0.6821], ["O", 0.4245, 0.9047, 0.6453], ["O", 0.6239, 0.6198, 0.4614], ["Be", 0.3763, 0.9178, 0.8573], ["Be", 0.8122, 0.5793, 0.9227], ["O", 0.2444, 0.62, 0.8904], ["O", 0.9573, 0.9511, 0.4893], ["Be", 0.8805, 0.8264, 0.6956], ["Be", 0.6125, 0.4138, 0.6556], ["Be", 0.0989, 0.2866, 0.9216], ["Be", 0.4828, 0.6068, 0.8097], ["Be", 0.4512, 0.7409, 0.7233], ["Ti", 0.8634, 0.4097, 0.5262], ["O", 0.7045, 0.7133, 0.6021], ["Ti", 0.3132, 0.2555, 0.7808], ["O", 0.7884, 0.9681, 0.9496], ["Be", 0.7249, 0.5675, 0.6023], ["O", 0.8161, 0.9266, 0.5618], ["O", 0.6995, 0.52, 0.6498], ["O", 0.1752, 0.2011, 0.8921], ["O", 0.9032, 0.3016, 0.6265], ["O", 0.0912, 0.3381, 0.682], ["Be", 0.8683, 0.9562, 0.7704], ["O", 0.7544, 0.7948, 0.4989], ["O", 0.4674, 0.2847, 0.9514], ["Be", 0.3923, 0.261, 0.6126], ["O", 0.1295, 0.6256, 0.4619], ["Be", 0.3727, 0.3768, 0.5215], ["O", 0.8657, 0.3666, 0.9857], ["Be", 0.1527, 0.6007, 0.6361], ["O", 0.9765, 0.8126, 0.9446], ["O", 0.8039, 0.8845, 0.6503], ["O", 0.2006, 0.0189, 0.9585], ["O", 0.8773, 0.4284, 0.7003], ["O", 0.7098, 0.5389, 0.9603], ["O", 0.3699, 0.3634, 0.575], ["O", 0.2218, 0.1598, 0.7465], ["Be", 0.4337, 0.9159, 0.5955], ["Be", 0.5914, 0.2475, 0.7477], ["Ti", 0.1471, 0.1467, 0.6824], ["O", 0.3024, 0.2906, 0.4925], ["O", 0.7389, 0.7199, 0.9152], ["O", 0.448, 0.9577, 0.4922], ["Ti", 0.4073, 0.7469, 0.9066], ["O", 0.0994, 0.4215, 0.9169], ["O", 0.802, 0.1338, 0.8787], ["Be", 0.269, 0.2766, 0.8628], ["Be", 0.3271, 0.9084, 0.68], ["Be", 0.595, 0.0896, 0.5931], ["Be", 0.6725, 0.1796, 0.8722], ["Be", 0.6365, 0.6954, 0.7346], ["O", 0.5129, 0.6994, 0.9569], ["O", 0.7261, 0.1459, 0.5901], ["Be", 0.4857, 0.1559, 0.8297], ["O", 0.1991, 0.3353, 0.813], ["O", 0.5283, 0.7166, 0.7709], ["O", 0.1886, 0.7339, 0.6259], ["Be", 0.8784, 0.1482, 0.8371], ["Be", 0.2798, 0.7412, 0.5859], ["O", 0.784, 0.2808, 0.4964], ["O", 0.33, 0.6129, 0.5691], ["Be", 0.0302, 0.4088, 0.7255], ["O", 0.0337, 0.209, 0.9574], ["O", 0.808, 0.9158, 0.7278], ["O", 0.8415, 0.6825, 0.832], ["O", 0.191, 0.8611, 0.7665], ["Be", 0.2211, 0.4914, 0.9151], ["O", 0.9279, 0.5146, 0.4866], ["O", 0.3058, 0.4738, 0.9588], ["Be", 0.3288, 0.8928, 0.7683], ["O", 0.4985, 0.1675, 0.619], ["O", 0.6842, 0.2847, 0.6604], ["O", 0.6278, 0.1259, 0.9803], ["O", 0.7034, 0.5751, 0.7377], ["Be", 0.0951, 0.9006, 0.8048], ["O", 0.3241, 0.7392, 0.4928], ["Be", 0.8585, 0.0226, 0.9033], ["O", 0.5696, 0.4941, 0.806], ["Be", 0.0846, 0.1186, 0.8624], ["Be", 0.5645, 0.1586, 0.6679], ["O", 0.3388, 0.3853, 0.7362], ["O", 0.5145, 0.2559, 0.7921], ["O", 0.1269, 0.1248, 0.4667], ["O", 0.1448, 0.634, 0.9801], ["O", 0.1141, 0.0431, 0.8174], ["Be", 0.0014, 0.8777, 0.8945], ["O", 0.334, 0.8617, 0.5662], ["O", 0.4779, 0.4328, 0.6665], ["O", 0.0168, 0.4942, 0.8418], ["Be", 0.7229, 0.7523, 0.6528], ["Be", 0.8303, 0.8342, 0.9296], ["Be", 0.6444, 0.6566, 0.9457], ["O", 0.7304, 0.2871, 0.7451], ["O", 0.6236, 0.1164, 0.4669], ["Be", 0.9655, 0.407, 0.6555], ["Be", 0.7542, 0.4032, 0.8555], ["O", 0.0238, 0.5536, 0.6477], ["O", 0.9951, 0.2294, 0.8387], ["O", 0.9878, 0.3287, 0.7674], ["Be", 0.8582, 0.8891, 0.5132], ["O", 0.617, 0.0239, 0.6797], ["Be", 0.5918, 0.9477, 0.8646], ["Be", 0.1826, 0.7391, 0.8724], ["O", 0.9628, 0.8655, 0.7876], ["Ti", 0.0389, 0.1494, 0.776], ["Be", 0.3876, 0.3808, 0.9327]]}, "definitions": "The barrier for holes is the channel's valence edge less the insulator's, and that for electrons is the insulator's conduction edge less the channel's. By our own rule, the glass's valence edge passes over one filled level for every 20 anions, which in oxides usually puts it 0.2 to 0.7 eV under the highest, and with nitrogen can put it further. Its conduction edge passes over up to as many empty levels that are spread over fewer than ten atoms.", "run_times": ["r²SCAN and HSE06 on the channel's crystal in our DFT code (8 atoms): 26 s on 16 vCPUs (Intel Xeon).", "melt, quench and vibrations of the glass with PET-MAD, 6 runs (143 atoms): 4,485 to 5,767 s each on 4 vCPUs (AMD EPYC).", "r²SCAN relaxation of the glass in our DFT code, 6 runs (143 atoms): 129 to 551 s each on 16 vCPUs (AMD EPYC, Intel Xeon).", "levels of the glass in our DFT code, once with HSE06 and twice with dielectric-dependent PBE0, 6 runs (143 atoms): 207 to 788 s each on 16 vCPUs (AMD EPYC, Intel Xeon).", "melt and quench of the insulator on the channel with PET-MAD, 10 runs (261 atoms): 713 to 2,781 s each on 16 vCPUs (AMD EPYC, Intel Xeon).", "r²SCAN relaxation of the stack in our DFT code, 10 runs (261 atoms): 76 to 174 s each on 16 vCPUs (AMD EPYC, Intel Xeon)."]}